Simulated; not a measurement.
{"formula": "CuFeF5", "space_group": "P-1", "property": "orbital make-up of the electronic states", "method": {"name": "r²SCAN+U (U = 3 eV on Cu and 2.5 eV on Fe), with Löwdin's projections of the states", "program": "our DFT code", "known_error": "In our tests on eleven compounds of Cr to Ni, VASP's U, which acts on other orbitals than our DFT code's, gave the d states 1 to 9 points more of the valence edge, in one made the lowest empty state another band's, and moved the d states' centre up by up to 0.4 eV and the anion's p down by up to 0.6 in the five where those were compared, while another choice of orbitals often changes a share by 10 to 60% of itself."}, "notes": ["Our DFT code projects the states on free atoms' orbitals, made orthogonal by Löwdin's method, and our own script averages over energy, so counts and shares are approximate.", "A shell's centre is the mean energy of the middle 80% of its filled states, over all its element's atoms, and its marks are the means around their 10% and 90% points. Its count includes its share of the bonds, so a formally empty shell has one too.", "What a shell has below the lowest energy that is counted, as in the 2s bands of N, O and F, is left out, so its count can be short.", "Energies are from the valence-band top, and states are counted down to −12 eV. A shell may have gaps between its marks, so its centre is a mean and needn't be a level. Weight in a distant band can pull a mark far out, and the centre too.", "The U lowers the filled states of the shell that it acts on and raises the empty ones, so these figures depend on its size.", "The shares of the highest filled and the lowest empty state are means over any states that are degenerate with them. Those within 0.3 eV can differ, since a flatter band nearby can outweigh that state.", "The rest of the states lies in shells that aren't named, such as most elements' outer s, or in no orbital, as between the atoms. Most metals' empty p shells aren't projected on, so their neighbours' counts and shares take in part of that weight.", "The remaining notes are on the crystal's structure and ground state.", "In our tests on five chlorides and bromides, the gap in r²SCAN with a U was up to 1.5 eV too narrow. We have tested no fluoride, whose gap may be several eV too narrow.", "r²SCAN+U can choose the wrong magnetic order, or give one to a crystal that really has none.", "Where Cu is beyond divalent, the gap and the moments can be false: r²SCAN with a U gave both to LaCuO₃, whose films are paramagnetic metals (Wang et al., arXiv:2504.07369, 2025)."], "caution": "The crystal's structure or ground state is in some doubt; see the notes after the results.", "structure": {"cell": {"a": 3.833, "b": 4.948, "c": 5.222, "alpha": 93.35, "beta": 104.86, "gamma": 108.2}, "sites": [["Cu", "1a", 0, 0, 0], ["Fe", "1g", 0, 0.5, 0.5], ["F", "1h", 0.5, 0.5, 0.5], ["F", "2i", 0.063, 0.8185, 0.3033], ["F", "2i", 0.221, 0.7636, 0.8364]], "relaxed_in": "r²SCAN+U (U = 3 eV on Cu and 2.5 eV on Fe)", "starting_structure": "a calculated one, made by putting other elements into a structure from the Materials Project or the Crystallography Open Database and relaxing it with the learned potential PET-OMat"}, "values": {"filled_shells": {"Cu 3d": {"electrons_per_atom": 9.1, "centre_eV": -2.13, "lower_mark_eV": -4.5, "upper_mark_eV": -0.4}, "Fe 3d": {"electrons_per_atom": 5.5, "centre_eV": -4.97, "lower_mark_eV": -6.6, "upper_mark_eV": -1.2}, "F 2p": {"electrons_per_atom": 5.7, "centre_eV": -2.27, "lower_mark_eV": -4.8, "upper_mark_eV": -0.6}}, "shares_within_0.3_eV_of_the_valence_band_top_percent": {"F 2p": 61, "Cu 3d": 28, "Fe 3d": 9, "the rest": 2}, "shares_within_0.3_eV_of_the_conduction_band_bottom_percent": {"Fe 3d": 62, "Cu 3d": 25, "F 2p": 11, "the rest": 2}, "shares_of_the_highest_filled_state_percent": {"F 2p": 63, "Cu 3d": 35, "the rest": 2}, "shares_of_the_lowest_empty_state_percent": {"Cu 3d": 73, "F 2p": 15, "Fe 3d": 6, "the rest": 6}}, "ground_state": {"method": "r²SCAN+U", "program": "our DFT code", "energy_above_hull_meV_per_atom": 30, "magnetic_order": "antiferromagnetic"}, "notes_on_the_results": {"notes": ["The remaining notes are on the crystal's structure and ground state.", "The electrons with a U may settle in several states, and this is the lowest that a search found in this cell."]}, "run_times": {"this_property": ["Our DFT code, r²SCAN+U single point with density of states (14 atoms, 120 k-points, 1,056-point k-mesh for the density of states, spin-polarised): 60 s on 16 vCPUs (AMD EPYC)."]}}